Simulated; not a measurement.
{"material": "amorphous SiO₂/largely crystalline HfO₂ with an oxide layer of 75% Gd and 25% Lu", "family": "dipole layers between amorphous silica and largely crystalline hafnia", "design": {"dopant": "Gd", "codopant": "Lu", "share": 25}, "added_cations_1e14_per_cm2": {"Gd": 5.44, "Lu": 1.81}, "method": "Learned potentials made this structure. NEP89 quenched the two films, and PET-MAD relaxed them, and then, with every mass set to 25 u, melted the middle of the stack at 5000 K, held it at 3200 K for 4.5 ps, cooled it to 1400 K in 9 ps and then to 100 K, and relaxed it. r²SCAN in VASP at 420 eV (PAW, Γ point, dipole correction) then relaxed it for up to 12 steps, towards 0.12 eV/Å. Atoms tagged 0 stayed where the potentials put them, and those tagged 2 moved as one body. A threshold shift is the vacuum step of a blank, which is the same stack with a layer of HfO₂, less this stack's. The learned potential is poor for open 4f shells, so it melted Y in place of Gd, and only the DFT relaxation tells the two apart. There Gd is trivalent, with its 4f electrons held in the core, so their levels are left out of the gap. Our DFT code has no PAW file of Eu, Gd or Yb with 4f in the core, so VASP calculated these cells. The undoped ones are our DFT code's.", "check_against_measurements": "This method missed its check: for six elements, differences between mean shifts were 0.32 V off, where 0.25 was allowed and predicting no change gives 0.44. That supports a large change's direction, and not its size. The other quantities are unchecked. Measured with Gd alone, in other stacks: about −0.35 V from a cap of unknown dose, though +0.11 V without the gate's silicon overlayer (Caraveo-Frescas et al., Applied Physics Letters, 2012). No measured shift was compared for Lu.", "limits": "There is no silicon channel, gate metal or fixed charge, and the layer was put at the interface by hand. The potentials have no explicit long-range electrostatics. PET-MAD's energies favour large dipoles more than r²SCAN's do, so it probably exaggerates differences between layers. The slab's free faces can set its gap. The melt's height is fixed by an assumed volume for each oxide, which the added thickness mostly repeats.", "note": "This is one small glass. Its step scatters from glass to glass by 0.6 to 1.2 V, depending on the layer, so only the mean of many is a prediction. A state's shares are of its weight inside VASP's PAW spheres, and another division would give other shares.", "zero_of_the_shifts": "The blank only adds HfO₂ to HfO₂, which should shift nothing, yet its vacuum step lies 0.26 ± 0.05 V from that of the stack with no layer, for an unknown cause. So the zero of these shifts is unsure by about that much, and those from the blank were mostly more negative than the measured ones.", "threshold_shift_of_all_cells_V": {"mean": -0.464, "standard_error": 0.085, "cells": 128, "mean_from_the_stack_with_no_layer": -0.2}, "r2SCAN": {"vacuum_step_hafnia_less_silica_eV": 0.11, "slab_gap_eV": 3.753, "highest_filled_state_shares": {"O": 0.95, "Si": 0.0, "Hf": 0.05, "Gd": 0.0, "Lu": 0.0}, "lowest_empty_state_shares": {"O": 0.22, "Si": 0.05, "Hf": 0.63, "Gd": 0.08, "Lu": 0.01}, "threshold_shift_V": -1.386, "largest_force_left_eV_per_angstrom": 0.318, "dopants": {"Gd": {"effective_coordination_number": 5.56, "oxygen_bond_angstrom": 2.284, "share_of_its_oxygens_on_Si": 0.38, "share_of_its_oxygens_on_Hf": 0.75}, "Lu": {"effective_coordination_number": 5.67, "oxygen_bond_angstrom": 2.197, "share_of_its_oxygens_on_Si": 0.69, "share_of_its_oxygens_on_Hf": 0.46}}, "Si_O_Si_bridges": 39, "oxygens_on_one_Si": 17, "O_O_bonds": 0}, "structure_from_the_learned_potentials": {"cell_angstrom": [10.5, 10.5, 29.0], "elements": "O O O O O O Si O Si Si Si O O O O O Si Si Si O O O O O O Si Si Si O O O Si O O O O Si O O O O Si O O O O Si Si O O Si Si O O Si O O O O O Si Si Si Si O O O Si O O O Si O O Hf O O Hf Hf Hf O O O Hf O O O O Hf O O O Hf O O Hf O O O O Hf O Hf O O Hf O O O O O O Hf Hf Hf O Hf Hf O O O Hf Hf O Hf O O O Hf O Hf O O O O O O O O Hf Hf O O Hf Gd Gd O Gd O Gd Lu O O O O O O O O Gd O Gd O Lu", "tags": "01000110010010111010110110011101111010000110111101110000110000011010101022221112112112212212212122211122122221112211111112221112121121212122221111111111111111111111", "positions_angstrom": [[2.609, 7.785, 8.112], [8.022, 5.046, 14.215], [5.663, 5.964, 8.329], [4.306, 8.141, 6.164], [8.296, 1.01, 6.0], [8.904, 7.279, 12.075], [7.764, 0.587, 11.022], [8.242, 5.737, 7.324], [5.286, 4.387, 8.263], [7.058, 4.439, 13.098], [10.488, 8.053, 6.278], [6.395, 3.799, 7.253], [2.719, 2.504, 10.756], [2.153, 3.563, 5.544], [6.045, 3.865, 9.662], [1.032, 9.763, 9.375], [1.782, 3.554, 11.548], [8.825, 5.439, 5.837], [1.277, 8.191, 8.981], [3.838, 4.085, 7.601], [4.705, 1.245, 9.914], [2.748, 4.464, 12.471], [0.274, 1.742, 5.834], [7.688, 2.168, 10.745], [3.382, 1.45, 16.532], [6.728, 1.001, 6.33], [0.624, 3.317, 6.078], [0.419, 2.024, 13.969], [7.807, 6.799, 9.62], [9.318, 0.043, 10.659], [6.477, 1.127, 7.958], [5.66, 0.292, 9.07], [0.745, 2.761, 12.566], [6.791, 10.214, 10.082], [4.094, 1.364, 12.653], [6.797, 8.0, 7.348], [0.084, 3.49, 9.202], [1.538, 8.068, 5.76], [9.853, 0.628, 8.028], [2.889, 5.972, 6.088], [6.051, 10.086, 5.907], [1.522, 7.495, 12.033], [0.339, 1.972, 9.764], [4.785, 4.361, 5.184], [2.909, 10.249, 11.186], [0.912, 4.311, 10.351], [3.595, 1.184, 11.108], [10.44, 0.436, 9.487], [9.567, 6.902, 5.54], [8.962, 3.88, 9.341], [2.094, 0.603, 15.992], [7.658, 6.736, 11.226], [9.976, 4.324, 5.508], [4.895, 9.647, 8.228], [7.15, 6.618, 8.141], [6.222, 2.207, 5.347], [0.958, 8.908, 12.647], [1.34, 7.413, 10.414], [7.487, 4.775, 5.075], [0.604, 3.731, 7.632], [3.409, 4.463, 6.067], [5.507, 8.925, 6.91], [6.265, 3.812, 5.633], [7.583, 3.663, 10.187], [6.298, 7.218, 11.826], [0.049, 7.833, 7.929], [2.853, 9.701, 15.708], [2.859, 7.511, 6.528], [5.551, 4.972, 13.248], [9.984, 9.557, 5.929], [7.655, 4.832, 11.494], [9.77, 0.587, 6.421], [8.898, 3.654, 21.911], [1.905, 8.904, 21.918], [7.149, 10.318, 22.397], [3.649, 1.258, 23.925], [3.688, 3.287, 18.946], [4.456, 6.831, 17.154], [3.431, 3.528, 16.924], [5.4, 2.405, 23.499], [3.021, 5.436, 17.582], [5.731, 5.704, 18.234], [3.654, 8.95, 23.877], [10.066, 2.468, 17.026], [4.843, 9.299, 14.101], [1.902, 6.183, 22.109], [7.151, 6.509, 23.921], [5.673, 9.019, 17.296], [7.15, 5.068, 22.395], [1.901, 3.655, 21.914], [8.924, 6.545, 16.621], [5.404, 3.652, 21.912], [3.65, 10.317, 22.4], [6.282, 6.938, 15.821], [8.9, 8.902, 21.915], [7.566, 1.328, 14.529], [0.152, 6.509, 23.923], [5.399, 0.931, 22.111], [7.151, 1.26, 23.921], [8.241, 2.394, 16.079], [0.133, 5.721, 17.359], [0.77, 0.81, 16.879], [8.9, 2.406, 23.496], [3.652, 3.7, 23.871], [8.648, 9.172, 17.955], [1.903, 7.654, 23.501], [1.901, 0.932, 22.11], [0.15, 1.26, 23.924], [3.652, 6.507, 23.921], [0.799, 5.966, 15.488], [1.152, 3.768, 17.687], [9.192, 4.293, 17.824], [0.151, 10.319, 22.399], [3.651, 5.068, 22.395], [7.726, 8.34, 16.38], [6.855, 3.256, 18.668], [5.44, 4.267, 19.666], [2.314, 5.63, 14.177], [0.155, 3.044, 15.167], [7.158, 10.08, 15.455], [2.769, 3.871, 15.003], [5.401, 7.655, 23.497], [1.901, 2.405, 23.499], [0.15, 8.95, 23.874], [5.001, 10.255, 15.801], [1.058, 6.573, 18.879], [3.695, 7.92, 18.616], [8.9, 0.929, 22.109], [2.061, 4.676, 19.482], [5.399, 8.903, 21.912], [8.93, 10.376, 19.448], [7.279, 4.996, 20.356], [5.401, 6.18, 22.106], [0.084, 4.505, 20.192], [7.148, 8.951, 23.871], [3.703, 5.37, 20.343], [7.151, 3.702, 23.873], [3.555, 10.064, 20.26], [0.148, 3.702, 23.87], [0.15, 5.07, 22.396], [8.901, 7.655, 23.5], [8.902, 6.182, 22.109], [0.195, 9.978, 20.198], [8.71, 3.68, 19.77], [5.292, 9.138, 19.629], [4.547, 3.08, 13.897], [3.67, 6.641, 15.216], [9.368, 9.414, 12.884], [6.94, 2.856, 13.255], [1.925, 8.647, 19.751], [2.935, 9.838, 13.227], [9.648, 1.007, 13.854], [8.938, 8.365, 14.702], [5.598, 1.476, 15.021], [7.132, 10.287, 20.24], [5.173, 3.906, 16.115], [3.025, 7.425, 12.721], [1.71, 1.028, 14.389], [0.773, 6.291, 12.865], [7.14, 4.609, 16.732], [7.554, 0.2, 12.562], [5.237, 7.196, 13.706], [9.286, 1.814, 18.922], [9.574, 6.434, 14.257]]}, "structure_after_r2SCAN": {"cell_angstrom": [10.5, 10.5, 29.0], "elements": "O O O O O O Si O Si Si Si O O O O O Si Si Si O O O O O O Si Si Si O O O Si O O O O Si O O O O Si O O O O Si Si O O Si Si O O Si O O O O O Si Si Si Si O O O Si O O O Si O O Hf O O Hf Hf Hf O O O Hf O O O O Hf O O O Hf O O Hf O O O O Hf O Hf O O Hf O O O O O O Hf Hf Hf O Hf Hf O O O Hf Hf O Hf O O O Hf O Hf O O O O O O O O Hf Hf O O Hf Gd Gd O Gd O Gd Lu O O O O O O O O Gd O Gd O Lu", "tags": "01000110010010111010110110011101111010000110111101110000110000011010101022221112112112212212212122211122122221112211111112221112121121212122221111111111111111111111", "positions_angstrom": [[2.609, 7.785, 8.112], [8.049, 4.974, 14.169], [5.663, 5.964, 8.329], [4.306, 8.141, 6.164], [8.296, 1.01, 6.0], [8.871, 7.195, 12.103], [7.791, 0.545, 10.971], [8.242, 5.737, 7.324], [5.286, 4.387, 8.263], [7.101, 4.373, 13.038], [10.488, 8.053, 6.278], [6.395, 3.799, 7.253], [2.784, 2.548, 10.706], [2.153, 3.563, 5.544], [6.046, 3.849, 9.647], [1.055, 9.759, 9.323], [1.809, 3.566, 11.495], [8.825, 5.439, 5.837], [1.277, 8.183, 8.974], [3.838, 4.085, 7.601], [4.749, 1.239, 9.911], [2.738, 4.492, 12.433], [0.274, 1.742, 5.834], [7.694, 2.117, 10.664], [3.414, 1.43, 16.37], [6.728, 1.001, 6.33], [0.624, 3.317, 6.078], [0.441, 1.994, 13.872], [7.874, 6.776, 9.583], [9.346, 0.019, 10.618], [6.477, 1.127, 7.958], [5.68, 0.274, 9.068], [0.769, 2.734, 12.471], [6.827, 10.157, 10.031], [4.085, 1.282, 12.61], [6.797, 8.0, 7.348], [0.09, 3.478, 9.19], [1.538, 8.068, 5.76], [9.853, 0.628, 8.028], [2.889, 5.972, 6.088], [6.051, 10.086, 5.907], [1.525, 7.476, 11.995], [0.38, 1.963, 9.744], [4.785, 4.361, 5.184], [2.857, 10.28, 11.087], [0.922, 4.32, 10.313], [3.597, 1.188, 11.059], [10.47, 0.43, 9.472], [9.567, 6.902, 5.54], [8.967, 3.841, 9.291], [2.134, 0.562, 15.853], [7.677, 6.662, 11.179], [9.976, 4.324, 5.508], [4.895, 9.647, 8.228], [7.15, 6.618, 8.141], [6.222, 2.207, 5.347], [0.975, 8.911, 12.561], [1.307, 7.377, 10.381], [7.487, 4.775, 5.075], [0.604, 3.731, 7.632], [3.409, 4.463, 6.067], [5.507, 8.925, 6.91], [6.265, 3.812, 5.633], [7.591, 3.62, 10.138], [6.276, 7.128, 11.678], [0.049, 7.833, 7.929], [2.894, 9.663, 15.554], [2.859, 7.511, 6.528], [5.599, 4.913, 13.164], [9.984, 9.557, 5.929], [7.697, 4.783, 11.44], [9.77, 0.587, 6.421], [8.966, 3.716, 21.723], [1.973, 8.966, 21.73], [7.216, 10.38, 22.208], [3.716, 1.32, 23.737], [3.729, 3.244, 18.843], [4.5, 6.786, 17.032], [3.456, 3.487, 16.844], [5.468, 2.467, 23.311], [3.111, 5.382, 17.482], [5.781, 5.669, 18.106], [3.722, 9.012, 23.688], [10.11, 2.44, 16.929], [4.864, 9.3, 13.941], [1.969, 6.245, 21.92], [7.219, 6.571, 23.732], [5.731, 8.968, 17.1], [7.218, 5.13, 22.207], [1.969, 3.717, 21.726], [8.909, 6.493, 16.589], [5.471, 3.714, 21.724], [3.717, 10.379, 22.212], [6.319, 6.878, 15.683], [8.968, 8.964, 21.726], [7.601, 1.289, 14.454], [0.219, 6.571, 23.735], [5.466, 0.993, 21.923], [7.218, 1.322, 23.733], [8.304, 2.329, 15.978], [0.126, 5.685, 17.328], [0.815, 0.786, 16.745], [8.967, 2.468, 23.308], [3.719, 3.762, 23.682], [8.688, 9.179, 17.833], [1.97, 7.716, 23.312], [1.968, 0.994, 21.922], [0.217, 1.322, 23.735], [3.72, 6.569, 23.733], [0.791, 5.917, 15.466], [1.199, 3.75, 17.582], [9.219, 4.217, 17.702], [0.218, 10.381, 22.211], [3.718, 5.13, 22.207], [7.75, 8.295, 16.298], [6.886, 3.175, 18.593], [5.496, 4.242, 19.545], [2.297, 5.594, 14.174], [0.193, 3.024, 15.063], [7.204, 9.993, 15.272], [2.759, 3.845, 14.945], [5.469, 7.717, 23.308], [1.968, 2.467, 23.31], [0.217, 9.012, 23.686], [5.046, 10.208, 15.647], [1.147, 6.569, 18.734], [3.768, 7.896, 18.462], [8.968, 0.991, 21.92], [2.121, 4.648, 19.37], [5.466, 8.965, 21.724], [8.979, 10.365, 19.34], [7.343, 5.003, 20.175], [5.469, 6.242, 21.918], [0.112, 4.552, 19.998], [7.216, 9.013, 23.683], [3.773, 5.359, 20.176], [7.218, 3.764, 23.685], [3.639, 10.121, 20.077], [0.215, 3.764, 23.682], [0.218, 5.132, 22.208], [8.969, 7.717, 23.312], [8.969, 6.244, 21.921], [0.267, 10.059, 20.051], [8.738, 3.637, 19.633], [5.377, 9.133, 19.468], [4.547, 3.043, 13.828], [3.663, 6.623, 15.127], [9.365, 9.357, 12.886], [7.001, 2.79, 13.161], [1.97, 8.696, 19.554], [2.948, 9.807, 13.118], [9.666, 0.988, 13.758], [9.054, 8.285, 14.708], [5.658, 1.438, 14.947], [7.179, 10.371, 20.091], [5.181, 3.842, 15.997], [3.042, 7.45, 12.621], [1.732, 0.987, 14.26], [0.781, 6.294, 12.856], [7.171, 4.61, 16.622], [7.56, 0.163, 12.502], [5.244, 7.164, 13.6], [9.34, 1.783, 18.788], [9.585, 6.359, 14.236]]}, "run_times": ["melt and quench of 2 cells with the learned potential PET-MAD, 64 runs (164 atoms): 1,991 to 5,593 s each on 4 vCPUs (AMD EPYC, Intel Xeon).", "r²SCAN relaxation in VASP, 128 runs (164 atoms): 2,190 to 6,919 s each on 16 vCPUs (AMD EPYC, Intel Xeon).", "a step, with no result as it stopped with an error, 8 runs: 3,705 to 4,633 s each on 16 vCPUs (AMD EPYC, Intel Xeon)."]}